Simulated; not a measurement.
{"formula": "Ca3SbTe", "space_group": "Cmce", "property": "refractive index and optical absorption", "method": {"name": "r²SCAN+rVV10 by independent particles, moved to HSE06's gap, without excitons, local fields, phonons or spin–orbit coupling", "program": "dft", "known_error": "In our tests on 54 crystals with direct gaps over 1.2 eV, it missed the refractive index measured below the gap by 3% on average, while Abbe numbers were about a quarter too high, and absorption near the edge was often only half the measured."}, "notes": ["If p, d or f levels of Sb and Te form a band edge, spin–orbit coupling mixes them, which can brighten a weak or forbidden transition, though not one that parity forbids, and can shrink the spread between polarisations.", "The remaining notes are on the crystal's structure and ground state.", "Without spin–orbit coupling, a narrow gap in r²SCAN+rVV10 of a compound of Sb, Te, Hg or Tl can be too wide as well as too narrow."], "caution": "Some of these results are doubtful; see the notes after them.", "values": {"refractive_index_at_long_wavelengths": 3.14, "electronic_permittivity": 9.87, "refractive_index_at_589_nm": 3.05, "refractive_index_at_589_nm_by_polarisation": {"along a": 2.84, "along b": 3.08, "along c": 3.22}, "birefringence_at_long_wavelengths": 0.097, "birefringence_at_589_nm": 0.385, "abbe_number": null, "onset_of_direct_absorption_at_1_per_μm_eV": 0.9, "onset_above_band_gap_eV": 0.35, "onset_of_direct_absorption_at_10_per_μm_eV": 1.19, "direct_absorption_at_589_nm_per_μm": 8.4, "efficiency_of_an_ideal_solar_cell_0.5_μm_thick_by_direct_absorption_percent": 14.2}, "structure": {"cell": {"a": 13.09, "b": 11.334, "c": 8.534}, "sites": [["Ca", "8f", 0, 0.0774, 0.2184], ["Ca", "16g", 0.1533, 0.1491, 0.5855], ["Sb", "8e", 0.25, 0.1001, 0.25], ["Te", "8f", 0, 0.1813, 0.8831]], "relaxed_in": "r²SCAN+rVV10", "starting_structure": "a calculated one from the Alexandria database"}, "ground_state": {"method": "r²SCAN+rVV10", "program": "dft", "energy_above_hull_meV_per_atom": 89, "magnetic_order": "none"}, "notes_on_the_results": {"notes": ["Every transition is moved up by 0.17 eV, which makes the least direct gap 0.72 eV, as in HSE06. The band gap in HSE06 is 0.55 eV, and without phonons nothing is absorbed between the two.", "The transition across r²SCAN+rVV10's least direct gap, at Γ, is weak: its Kane energy 2|p|²/m is 0.06 eV, as a mean over polarisations (0.00 along a, 0.00 along b and 0.19 along c). The first transition at that point whose mean Kane energy is 1 eV or more lies 1.90 eV higher.", "Some polarisation reaches 1 per μm at 0.75 eV, and at 1.07 eV all of them do, a spread of 0.32 eV. By axis, it is first reached at 1.07 eV along a, 0.91 eV along b and 0.75 eV along c.", "Up to 8 eV, the mean ε₂, smoothed by 0.1 eV, has peaks of 5.5 at 1.3 eV, 11 at 3.6 eV and 9.6 at 4.4 eV.", "Light of 589 nm lies above the direct gap, so the index there is the real part of a complex one, which we haven't tested and which can change fast with the wavelength. The mean index rises by 0.5733 from 656 to 486 nm, for an Abbe number of 3.6, which doesn't count, since the crystal absorbs at or near those wavelengths.", "Sunlight (AM1.5G) offers 64.7 mA/cm² above the band gap of 0.55 eV, of which a film 500 nm thick on a mirror, with no reflection at its front, absorbs 54.4 by direct transitions. With only the radiative loss of a perfect absorber with that gap, a film's efficiency would be 14.2%.", "The onsets share the error of HSE06's gap. In our tests on 27 semiconductors to which it gave under 1 eV, HSE06 missed the measured gap by 0.2 eV on average."]}, "run_times": {"this_property": ["HSE06 single point with band energies (20 atoms, 32 k-points, bands at 1 k-point): 38 s on 32 vCPUs (AMD EPYC).", "r²SCAN+rVV10 single point with independent-particle optics (20 atoms, 48 k-points, 12-point k-mesh for the optics, 292 bands, k·p interpolation between the k-points): 60 s on 16 vCPUs (AMD EPYC).", "r²SCAN+rVV10 single point with independent-particle optics (20 atoms, 48 k-points, 1 k-point for the optics, 93 empty bands): 27 s on 16 vCPUs (AMD EPYC).", "Together these used 43 vCPU-minutes."]}}